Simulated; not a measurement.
{"formula": "AuInSnS3", "space_group": "Cmcm", "property": "spin–orbit splittings at the band edges", "method": {"name": "r²SCAN with spin–orbit coupling", "program": "dft", "known_error": "In our tests on 11 semiconductors with no atom heavier than tellurium, r²SCAN's split-off energies were typically 5% under the measured ones (in Carrier and Wei, arXiv:cond-mat/0403409), while its gaps are usually too narrow, and its spin splittings have had only one test against measurement (Sakano et al., arXiv:1205.3005)."}, "notes": ["The bands, and so the gap, were made self-consistent with spin–orbit coupling, with no atom moved.", "The crystal has an inversion, which with time reversal keeps every level twofold, so no band's spins are split.", "Coordinates of k are in the reciprocal axes of the conventional cell."], "structure": {"cell": {"a": 3.842, "b": 14.207, "c": 10.196}, "sites": [["Au", "4c", 0, 0.3435, 0.25], ["In", "4a", 0, 0, 0], ["Sn", "4c", 0, 0.6844, 0.25], ["S", "4c", 0, 0.0548, 0.25], ["S", "8f", 0, 0.3747, 0.0248]], "relaxed_in": "r²SCAN", "starting_structure": "a calculated one from the Open Quantum Materials Database"}, "values": {"r²SCAN_gap_without_the_coupling_eV": 0.96, "r²SCAN_gap_with_the_coupling_eV": 0.91, "valence_top_at": "near k = (0, 0, 0.33)", "conduction_bottom_at": "near k = (0.32, 0.92, 0)", "valence_spin_splitting_meV": 0, "valence_spin_splitting_coefficient_α_eV_Å": 0, "conduction_spin_splitting_meV": 0, "conduction_spin_splitting_coefficient_α_eV_Å": 0}, "ground_state": {"method": "r²SCAN", "program": "dft", "energy_above_hull_meV_per_atom": 23, "magnetic_order": "none"}, "notes_on_the_results": {"notes": ["Without the coupling, neither edge is a threefold level that lies clear of the other bands, so no split-off energy is given.", "The remaining notes are on the crystal's structure and ground state.", "At its size, the gap in r²SCAN is typically 20 to 40% too narrow, by our tests, and can be under half the real one."]}, "run_times": {"this_property": ["r²SCAN+SOC single point with band energies (12 atoms, 81 k-points, with a search for the band edges over many further k-points): 17 s on 16 vCPUs (AMD EPYC)."]}}